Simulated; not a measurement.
{"formula": "Co8RhSe8", "space_group": "Fm-3m", "property": "relaxed structure and formation energy", "method": {"name": "r²SCAN", "program": "dft", "known_error": "On magnetic metals in our tests, it missed measured formation enthalpies by 0.08 eV per atom and volumes by 2% on average. Its competing phases and elements may have used any of our builds. Put on one zero, their energies agreed within 0.13 meV per atom in nine of ten, but about one magnetic run in fifty ended in another state."}, "notes": ["A learned potential took the relaxation's first steps, and DFT finished it. No distortion of lower symmetry was looked for, except any that an order of spins or orbitals brings, so the crystal may be unstable against one.", "The hull is built from a list of measured and predicted phases of these elements, in the same method. Most of those were relaxed by a learned potential and then loosely by DFT, which in a few left the potential's cell as it was.", "In our tests the cohesive energies of 22 transition metals missed by 0.4 eV per atom on average, and a compound carries its elements' errors in proportion.", "The states at the Fermi level are averaged over about 0.1 eV.", "A label such as Se1 counts that element's sites, in the structure's order.", "The formation energy is relative to ferromagnetic fcc Co (lower in r²SCAN than its usual form), fcc Rh and trigonal Se.", "Our list of phases has no other structure of this formula, so none was compared.", "r²SCAN can give a metal moments that are too large, or that the real one lacks, and can choose the wrong order.", "r²SCAN puts the magnetic metals Cr, Fe and Co too low in energy beside many of their compounds, so this crystal's energy above the hull may be too high."], "caution": "Some of these results are doubtful; see the notes after them.", "values": {"formation_energy_eV_per_atom": -0.244, "energy_above_hull_meV_per_atom": 68, "cohesive_energy_eV_per_atom": 3.98, "band_gap_eV": 0.0, "states_at_fermi_level_per_eV_per_atom": 0.45, "unenhanced_sommerfeld_coefficient_mJ_per_K2_per_mol_of_atoms": 1.05, "density_g_per_cm3": 6.94, "volume_Å3_per_atom": 16.96, "magnetic_order": "antiferromagnetic", "kind_of_order_is_decided_in_this_method": true, "net_moment_μB_per_formula_unit": 0.0, "dimensions_of_bonding": 3, "is_polar": false, "nearest_neighbours_Å": {"Co–Se": 2.32, "Rh–Se": 2.51}, "neighbours": {"Co": "4 Se at 2.32 Å and 3 Co at 2.57 Å [CoSe₄ tetrahedron, angles 106 to 113°]", "Rh": "6 Se at 2.51 Å [RhSe₆ octahedron]", "Se1": "4 Co at 2.32 Å", "Se2": "4 Co at 2.32 Å and 1 Rh at 2.51 Å"}, "lowest_mixture_of_other_formulas": [{"formula": "CoSe", "space_group": "F-43m", "share_of_atoms": 0.706, "formation_energy_eV_per_atom": -0.304, "structure_is_by_analogy": true}, {"formula": "CoRh2Se4", "space_group": "Fd-3m", "share_of_atoms": 0.206, "formation_energy_eV_per_atom": -0.474, "structure_is_from": "our own calculations"}, {"formula": "Co", "share_of_atoms": 0.088}], "energy_above_that_mixture_meV_per_atom": 68}, "structure": {"cell": {"a": 10.488}, "sites": [["Co", "32f", 0.3776, 0.3776, 0.3776], ["Rh", "4a", 0, 0, 0], ["Se", "8c", 0.25, 0.25, 0.25], ["Se", "24e", 0.2398, 0, 0]], "relaxed_in": "r²SCAN", "before_relaxation": {"source": "a guess, made by putting other elements into another crystal's structure, and relaxing or resizing it with learned potentials", "space_group": "Fm-3m", "cell": {"a": 10.582}, "sites": [["Co", "32f", 0.3757, 0.3757, 0.3757], ["Rh", "4a", 0, 0, 0], ["Se", "8c", 0.25, 0.25, 0.25], ["Se", "24e", 0.2388, 0, 0]]}}, "notes_on_the_results": {"notes": ["Through its 4 Se, Co shares edges with 3 Co, and corners with 6 Co (Co–Se–Co 103 to 109°) and 3 Rh. Through its 6 Se, Rh shares corners with 24 Co.", "The relaxed crystal is itself among the listed phases, one built by analogy with a form of Co₈RhS₈.", "In its magnetic order, a distortion strains the crystal by up to 0.7%, which is averaged out in the structure that is given."]}, "run_times": {"relaxation_and_ground_state": ["The learned potential PET-OMat, first guess at the structure, which DFT may not use (17 atoms): 13 s on 4 vCPUs (AMD EPYC).", "r²SCAN single point, 15 runs (17 atoms): from 6 s (5×5×5 k-mesh, light settings) to 32 s (5×5×5 k-mesh, spin-polarised, light settings) on 4 vCPUs (AMD EPYC), summing to 4.9 min.", "r²SCAN single point, 23 runs (spin-polarised): from 10 s (34 atoms, 64 k-points, light settings) to 2.5 min (34 atoms, 216 k-points) on 16 vCPUs, summing to 12 min.", "r²SCAN relaxation, 8 runs (spin-polarised): from 9 s (17 atoms, 5×5×5 k-mesh, 5 steps) to 1.7 min (17 atoms, 5×5×5 k-mesh, 6 steps) on 16 vCPUs, summing to 5.2 min.", "r²SCAN single point with band energies (34 atoms, 216 k-points, bands at 100 k-points, spin-polarised): 4.1 min on 16 vCPUs (Intel Xeon).", "Together these used 6.1 vCPU-hours."]}}